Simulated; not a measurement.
{"formula": "Rb2NiMnSe4", "space_group": "Fddd", "property": "Bader charges", "method": {"name": "r²SCAN+rVV10, with Bader's analysis of the density", "program": "our DFT code", "known_error": "In our tests on over 100 crystals, our DFT code's and VASP's mean charges of an element differed by 0.01 e in the median, and by about 0.3 e at most, in perchlorates, where our DFT code's match a calculation with all the electrons."}, "notes": ["A Bader charge is not an oxidation state: in a salt it's usually smaller, and in an alloy it also counts how the atoms share the space.", "Our own script averages the atoms' charges, and gives any maximum of the density on a bond between two like atoms of a non-metal or metalloid to those atoms.", "Electrons between the atoms, as in an electride, count as an atom's unless the density has a maximum there.", "The remaining notes are on the crystal's structure and ground state.", "Without a U, r²SCAN+rVV10 can turn an insulating sulfide or selenide with moments into a metal, as r²SCAN did GaV₄S₈ in our tests, though most such metals had no gap in HSE06 either.", "r²SCAN+rVV10 can give a metal moments that are too large, or that the real one lacks, and can choose the wrong order."], "structure": {"origin_choice": 2, "cell": {"a": 5.713, "b": 13.384, "c": 23.712}, "sites": [["Rb", "16g", 0.125, 0.125, 0.305], ["Ni", "8a", 0.125, 0.125, 0.125], ["Mn", "8b", 0.125, 0.125, 0.625], ["Se", "32h", 0.1277, 0.2784, 0.8193]], "relaxed_in": "r²SCAN+rVV10", "starting_structure": "a calculated one from the Alexandria database"}, "values": {"mean_charges_e": {"Rb": 0.81, "Ni": 0.49, "Mn": 1.03, "Se": -0.79}, "mean_basin_volumes_Å3": {"Rb": 28.1, "Ni": 13.3, "Mn": 12.5, "Se": 36.2}}, "ground_state": {"method": "r²SCAN+rVV10", "program": "our DFT code", "energy_above_hull_meV_per_atom": 65, "magnetic_order": "antiferromagnetic"}, "run_times": {"this_property": ["Our DFT code, r²SCAN+rVV10 single point with Bader charges (16 atoms, 225 k-points, spin-polarised): 3.8 min on 16 vCPUs (Intel Xeon)."]}}